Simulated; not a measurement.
{"formula": "Co2CrGa", "space_group": "P4/mmm", "property": "Bader charges", "method": {"name": "r²SCAN, with Bader's analysis of the density", "program": "our DFT code", "known_error": "In our tests on over 100 crystals, our DFT code's and VASP's mean charges of an element differed by 0.01 e in the median, and by about 0.3 e at most, in perchlorates, where our DFT code's match a calculation with all the electrons."}, "notes": ["A Bader charge is not an oxidation state: in a salt it's usually smaller, and in an alloy it also counts how the atoms share the space.", "Our own script averages the atoms' charges, and gives any maximum of the density on a bond between two like atoms of a non-metal or metalloid to those atoms.", "Electrons between the atoms, as in an electride, count as an atom's unless the density has a maximum there.", "The remaining notes are on the crystal's structure and ground state.", "r²SCAN puts the magnetic metals Cr, Fe and Co too low in energy beside many of their compounds, so one that has been made can seem unstable, most of all where that element is among its competing phases.", "r²SCAN can give a metal moments that are too large, or that the real one lacks, and can choose the wrong order."], "caution": "The crystal's structure or ground state is in some doubt; see the notes after the results.", "structure": {"cell": {"a": 2.858, "c": 5.632}, "sites": [["Co", "2g", 0, 0, 0.2424], ["Cr", "1c", 0.5, 0.5, 0], ["Ga", "1d", 0.5, 0.5, 0.5]], "relaxed_in": "r²SCAN", "starting_structure": "a calculated one from the Alexandria database"}, "values": {"mean_charges_e": {"Co": -0.46, "Cr": 0.7, "Ga": 0.22}, "mean_basin_volumes_Å3": {"Co": 12.2, "Cr": 9.9, "Ga": 11.8}}, "ground_state": {"method": "r²SCAN", "program": "our DFT code", "energy_above_hull_meV_per_atom": 69, "magnetic_order": "ferromagnetic"}, "notes_on_the_results": {"notes": ["The remaining notes are on the crystal's structure and ground state.", "The crystal's relaxation moved far from the starting structure.", "Another structure of this formula, a measured one (COD 1524165) in space group Fm-3m, lies 34 meV per atom below the crystal."]}, "run_times": {"this_property": ["Our DFT code, r²SCAN single point with Bader charges (4 atoms, 4,536 k-points, spin-polarised): 2.2 min on 4 vCPUs (Intel Xeon)."]}}